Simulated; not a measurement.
{"property": "how strain changes a hop's barrier", "host": "diamond", "formula": "C", "defect": "an interstitial Mo", "symbol": "Mo_i", "method": "Plane-wave PAW DFT in our DFT code, in a supercell of 256 sites with one k-point away from Γ, Gaussian smearing of 0.01 eV and no symmetry, at 0 K and without vibrations, dispersion or spin–orbit coupling. The starts are the lowest form and the highest saddle of the lowest path for long-range travel that a search with elastic bands had found in r²SCAN, without strain and with an older build. r²SCAN relaxed the atoms to 0.005 eV/Å without strain, and to 0.01 at each strain of the series. The saddle, to twice those forces, came from a minimum-mode search that tested its curvature and order once but not its ends, and was mostly followed by relaxations across that mode and our own Newton steps along it. HSE06 and PBEsol each moved the atoms again, without strain. Each method has its own lattice and elastic constants, and its cutoff's middle is 450 eV in r²SCAN, 390 eV in HSE06 and 390 eV in PBEsol. Each relaxed cell was searched for lower electronic states. A strained one starts from the unstrained structure and magnetic order, so another form may come lower under strain. Dipoles come from the stress less the perfect supercell's, averaged over the defect's own symmetry.", "known_error": "This kind missed its check against measurements. The main methods missed five measured migration volumes, all small, by 93% of their mean size on average. Only one was in a host with a gap, germanium, where r²SCAN has the right sign but over twice the size. No saddle's anisotropy was checked. A migration volume can depend on the supercell's size, mostly in oxides and Ge. In r²SCAN a larger supercell changed 13 of 77 migration volumes by over 10% and 0.5 Å³, with a median of 19% among those. Ten of them were among the 32 in oxides, and two among the five in Ge.", "definitions": "Strain and stress are positive in tension. The conventional cell's a lies along x and its b in the plane of x and y, and tensors are listed as xx, yy, zz, yz, xz and xy. The elastic dipole is minus the formation energy's slope in the strain, with the atoms' chemical potentials fixed. The relaxation volume is that energy's slope in the pressure, where 1 Å³ is 6.24 meV/GPa. It's the crystal's change of volume at a fixed number of sites. An atom's listed neighbours are only its nearest, and may leave out bonds that are over about a tenth longer. The barrier is the saddle's energy over the lowest form's, which needn't lie beside it, and leaves out the defect's formation. The migration dipole is the saddle's less the mean over the lowest form's orientations, and a positive migration volume means that pressure raises the barrier. Under biaxial strain the crystal is a film on the named plane with a free face, and under uniaxial stress a bar along the named direction with free sides, both by linear elasticity. Slopes are for the printed orientation under each equivalent plane or direction. The series takes at each sign the one that lowers the energy most, as if the defect could turn, and does so for the form and the saddle separately, so it gives the easiest copy of this hop, which needn't be enough for long-range travel. The barrier's slopes hold only while a strain splits the lowest form's orientations by less than kT.", "notes": ["This charge needn't be the stable one at a given Fermi level.", "In r²SCAN the search for lower electronic states lowered the saddle by 0.41 eV, and the values are for that lower state."], "host_crystal": {"space_group": "Fd-3m", "a_b_c_Å": {"r²SCAN": [3.56, 3.56, 3.56], "HSE06": [3.545, 3.545, 3.545], "PBEsol": [3.554, 3.554, 3.554]}, "volume_per_atom_Å3": {"r²SCAN": 5.64, "HSE06": 5.57, "PBEsol": 5.61}, "bulk_modulus_GPa": {"r²SCAN": 451, "HSE06": 471, "PBEsol": 451}, "elastic_constants_in_r²SCAN_GPa": {"C11": 1113, "C12": 120, "C44": 588}, "band_gap_eV": {"r²SCAN": 4.36, "HSE06": 5.33, "PBEsol": 4.03}, "gap_under_pressure_meV_per_GPa": {"r²SCAN": 5.1, "HSE06": 5.3, "PBEsol": 5.0}}, "lowest_form": {"charge": 0, "net_spin_μB": 0, "structure_in_r²SCAN": {"point_group_within_0.04_Å": "m", "in_words": "One Mo has 5 C at 1.74 to 1.99 Å and 3 C at 2.39 to 2.41 Å, and lies 0.25 Å from a site of C, which in the perfect crystal has 4 neighbours at a mean 1.54 Å. One C lies between the sites, with 2 C at 1.30 to 1.33 Å and 1 Mo at 1.74 Å. One C has 3 C at 1.30 to 1.44 Å, and lies 0.55 Å from a site of C, which in the perfect crystal has 4 neighbours at a mean 1.54 Å. The host's other largest moves are C by 0.37 Å, C by 0.37 Å, C by 0.36 Å and C by 0.36 Å.", "nearest_atoms_Å": ["Mo -0.69 -0.64 0.69", "C 0.51 -0.29 -0.51", "C 0.18 0.92 -0.18", "C 1.40 -0.73 -1.40", "C -0.63 1.49 -1.22", "C 1.22 1.49 0.63", "C 0.57 -1.58 1.64", "C -1.64 -1.58 -0.57", "C -1.62 0.68 1.62", "C -2.38 -0.43 2.38", "C -0.51 -2.33 2.40", "C -2.40 -2.33 0.51"]}, "Bader_charges_and_volumes_in_r²SCAN": "Mo +1.36 e and 9.3 Å³; C -0.35 e and 5.8 Å³; C -0.12 e and 5.3 Å³", "elastic_dipole_eV": {"r²SCAN": [55.6, 84.6, 55.6, 19.0, 0.6, -19.0], "HSE06": [56.0, 84.8, 56.0, 19.2, 0.7, -19.2], "PBEsol": [53.7, 80.7, 53.7, 18.3, 0.4, -18.3]}, "relaxation_volume_Å3": {"r²SCAN": 23.2, "HSE06": 22.3, "PBEsol": 22.3}}, "saddle": {"charge": 0, "net_spin_μB": 0, "structure_in_r²SCAN": {"point_group_within_0.04_Å": "1", "in_words": "One Mo lies between the sites, with 7 C at 1.82 to 2.08 Å and 3 C at 2.26 to 2.34 Å. One C lies between the sites, with 2 C at 1.33 to 1.40 Å, 1 C at 1.63 Å and 1 Mo at 1.82 Å. One C has 3 C at 1.33 to 1.45 Å, and lies 0.42 Å from a site of C, which in the perfect crystal has 4 neighbours at a mean 1.54 Å. A site of C, which in the perfect crystal has 4 neighbours at a mean 1.54 Å, is empty, with 4 C at 1.68 to 1.95 Å from its middle. The host's other largest moves are C by 0.62 Å and C by 0.40 Å. The largest moments, in μB, are -0.30 on Mo and 0.22 on C.", "nearest_atoms_Å": ["Mo 0.82 0.82 0.75", "C -0.54 0.13 -0.25", "C -0.65 -1.12 -0.71", "C -1.04 0.83 0.85", "C -1.50 -1.78 0.24", "C 0.36 -1.70 -1.57", "C -1.46 0.31 -1.59", "C 1.37 -0.93 1.26", "C 1.48 1.30 -0.92", "C 0.55 2.13 2.14", "C 2.29 2.09 0.13", "C 2.25 0.10 2.07", "C 1.33 2.98 1.14", "C 1.32 1.11 2.97", "C 3.12 1.06 1.09"]}, "Bader_charges_and_volumes_in_r²SCAN": "Mo +1.45 e and 8.7 Å³; C -0.26 e and 5.5 Å³; C -0.08 e and 5.7 Å³", "elastic_dipole_eV": {"r²SCAN": [78.8, 80.3, 48.5, -13.0, 6.9, 14.1], "HSE06": [79.4, 80.4, 49.3, -13.3, 6.8, 14.3], "PBEsol": [73.8, 80.3, 46.3, -14.0, 4.1, 12.7]}, "relaxation_volume_Å3": {"r²SCAN": 24.6, "HSE06": 23.7, "PBEsol": 23.7}}, "hop": {"largest_moves_between_its_ends": "C by (-0.5, 0.1, -0.6) Å", "barrier_eV": {"r²SCAN": 4.05, "HSE06": 4.13, "PBEsol": 3.78}, "migration_dipole_eV": {"r²SCAN": [13.5, 15.0, -16.8, -13.0, 6.9, 14.1], "HSE06": [13.8, 14.8, -16.3, -13.3, 6.8, 14.3], "PBEsol": [11.1, 17.6, -16.5, -14.0, 4.1, 12.7]}, "migration_volume_Å3": {"r²SCAN": 1.4, "HSE06": 1.4, "PBEsol": 1.4}, "slopes_of_the_barrier": {"meV_per_%_of_biaxial_strain": {"(0 0 1)": {"r²SCAN": -322, "HSE06": -325, "PBEsol": -330}, "(0 1 0)": {"r²SCAN": 65, "HSE06": 61, "PBEsol": 100}, "(1 0 0)": {"r²SCAN": 47, "HSE06": 48, "PBEsol": 18}}, "meV_per_%_of_strain_under_uniaxial_stress": {"[1 1 0]": {"r²SCAN": -302, "HSE06": -305, "PBEsol": -291}, "[1 -1 0]": {"r²SCAN": -16, "HSE06": -16, "PBEsol": -35}, "[1 0 -1]": {"r²SCAN": 102, "HSE06": 99, "PBEsol": 91}, "[0 1 1]": {"r²SCAN": 154, "HSE06": 158, "PBEsol": 150}, "[1 0 1]": {"r²SCAN": -38, "HSE06": -39, "PBEsol": 8}, "[0 1 -1]": {"r²SCAN": -108, "HSE06": -110, "PBEsol": -132}}}, "classical_rates_with_an_assumed_prefactor_of_1e13_per_s": {"at_400_°C": {"log10_of_hops_per_s": {"r²SCAN": -17.3, "HSE06": -17.9, "PBEsol": -15.3}, "factor_at_1_GPa_of_pressure": {"r²SCAN": 0.86, "HSE06": 0.86, "PBEsol": 0.86}, "range_of_the_methods_in_decades": 2.6}, "at_1000_°C": {"log10_of_hops_per_s": {"r²SCAN": -3.0, "HSE06": -3.3, "PBEsol": -2.0}, "factor_at_1_GPa_of_pressure": {"r²SCAN": 0.92, "HSE06": 0.92, "PBEsol": 0.92}, "range_of_the_methods_in_decades": 1.4}}}, "agreement_of_the_methods": "Each of the defect's volumes and slopes has 3 methods. Of the 12 that aren't close to zero, they differ on the sign of 1 (the uniaxial slope for the barrier on [1 0 1]), and their range is a median 8% of the largest size. A repeat with r²SCAN in VASP gave no value of the migration volume. Its relaxation didn't finish.", "series_in_r²SCAN": {"hydrostatic_pressure": {"volume_change_%": [-1.5, 0.0, 1.5], "pressure_GPa": [6.97, 0.0, -6.56], "lowest_form": {"change_in_formation_energy_meV": [992, 0, -967], "mean_distance_from_Mo_to_its_4_nearest_C_Å": [1.812, 1.819, 1.825]}, "saddle": {"change_in_formation_energy_meV": [1052, 0, -1024], "mean_distance_from_Mo_to_its_6_nearest_C_Å": [1.894, 1.902, 1.91]}, "barrier_eV": [4.109, 4.049, 3.992]}, "biaxial_strain_on_(0 0 1)_unless_another_is_named": {"strain_%": [-2.0, -1.0, 0.0, 1.0, 2.0], "stress_GPa": [-26.07, -12.54, 0.0, 11.62, 22.38], "volume_change_per_unit_strain": 1.78, "lowest_form": {"plane": ["(0 1 0)", "(0 1 0)", null, "(0 0 1)", "(0 0 1)"], "change_in_formation_energy_meV": [1912, 943, 0, -1268, -2505], "mean_distance_from_Mo_to_its_4_nearest_C_Å": [1.803, 1.811, 1.819, 1.827, 1.834]}, "saddle": {"plane": ["(0 1 0)", "(0 1 0)", null, "(0 0 1)", "(0 0 1)"], "change_in_formation_energy_meV": [2251, 1113, 0, -1468, -2897], "mean_distance_from_Mo_to_its_6_nearest_C_Å": [1.882, 1.892, 1.902, 1.912, 1.922]}, "barrier_eV": [4.388, 4.219, 4.049, 3.849, 3.657]}, "uniaxial_stress_along_[1 1 0]_unless_another_is_named": {"strain_%": [-1.0, 0.0, 1.0], "stress_GPa": [-12.3, 0.0, 11.54], "volume_change_per_unit_strain": 0.88, "lowest_form": {"direction": ["[1 1 0]", null, "[1 -1 0]"], "change_in_formation_energy_meV": [443, 0, -820], "mean_distance_from_Mo_to_its_4_nearest_C_Å": [1.817, 1.819, 1.824]}, "saddle": {"direction": ["[0 1 1]", null, "[1 1 0]"], "change_in_formation_energy_meV": [422, 0, -875], "mean_distance_from_Mo_to_its_6_nearest_C_Å": [1.898, 1.902, 1.908]}, "barrier_eV": [4.027, 4.049, 3.993]}}, "run_times": ["r²SCAN relaxation and search for lower states of the perfect supercell, in our DFT code (256 atoms): 114 s on 8 vCPUs (AMD EPYC).", "r²SCAN relaxation and search for lower states, in our DFT code (257 atoms): 246 s on 8 vCPUs (Intel Xeon).", "r²SCAN relaxations and searches for lower states under strain of the perfect supercell, in our DFT code, 6 runs (256 atoms): 117 to 241 s each on 8 vCPUs (AMD EPYC).", "r²SCAN relaxations and searches for lower states under strain, in our DFT code (257 atoms): 1,792 s on 8 vCPUs (Intel Xeon).", "r²SCAN saddle search and search for lower states, in our DFT code (257 atoms): 2,502 s on 8 vCPUs (Intel Xeon).", "r²SCAN saddle searches and searches for lower states under strain, in our DFT code (257 atoms): 2,431 s on 8 vCPUs (Intel Xeon).", "HSE06 relaxation and search for lower states of the perfect supercell, in our DFT code (256 atoms): 571 s on 8 vCPUs (AMD EPYC).", "HSE06 relaxation and search for lower states, in our DFT code (257 atoms): 32 s on one H100.", "HSE06 saddle search and search for lower states, in our DFT code (257 atoms): 47 s on one H100.", "PBEsol relaxation and search for lower states of the perfect supercell, in our DFT code (256 atoms): 39 s on 8 vCPUs (AMD EPYC).", "PBEsol relaxation and search for lower states, in our DFT code (257 atoms): 84 s on 8 vCPUs (Intel Xeon).", "PBEsol saddle search and search for lower states, in our DFT code (257 atoms): 2,276 s on 8 vCPUs (Intel Xeon)."]}